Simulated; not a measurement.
{"formula": "Y5Co2Au", "space_group": "I4/mcm", "property": "altermagnetism and spin splitting", "method": {"name": "r²SCAN", "program": "dft", "known_error": "Its classing of a given order agreed with a second analysis for all 137 antiferromagnets in our tests, so it is as sure as the calculated order and structure."}, "notes": ["The values leave out spin–orbit coupling.", "The remaining notes are on the crystal's structure and ground state.", "r²SCAN puts the magnetic metals Cr, Fe and Co too low in energy beside many of their compounds, so one that has been made can seem unstable, most of all where that element is among its competing phases.", "r²SCAN can give a metal moments that are too large, or that the real one lacks, and can choose the wrong order."], "caution": "The crystal's structure or ground state is in some doubt; see the notes after the results.", "values": {"is_altermagnet": false, "largest_spin_moment_within_a_sphere_μB": 1.23, "best_other_order_less_best_altermagnet_meV_per_magnetic_atom": -28}, "structure": {"cell": {"a": 7.314, "c": 14.276}, "sites": [["Y", "4c", 0, 0, 0], ["Y", "16l", 0.1749, 0.6749, 0.1396], ["Co", "8h", 0.3926, 0.8926, 0], ["Au", "4a", 0, 0, 0.25]], "relaxed_in": "r²SCAN", "starting_structure": "a calculated one from the Alexandria database"}, "ground_state": {"method": "r²SCAN", "program": "dft", "energy_above_hull_meV_per_atom": 36, "magnetic_order": "antiferromagnetic"}, "notes_on_the_results": {"notes": ["In the calculated order, spins are parallel out to 2.22 Å, and opposed in half of the Co–Co pairs at 4.21 Å and in all at 5.95 Å. The real crystal's pattern can be another.", "It isn't an altermagnet, since a translation takes one spin's atoms to the other's, which makes the two spins' bands the same at every k-point. Of the orders that were searched, the best altermagnet lies 28 meV per Co higher. That compares the best order of each sort on the structure and k-points of the search's rougher runs, and so leaves out what each gains by relaxing.", "The remaining notes are on the crystal's structure and ground state.", "In its magnetic order, a distortion strains the crystal by up to 0.2%, which is averaged out in the structure that is given."]}}